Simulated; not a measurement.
{"material": "a (001) superlattice of rock-salt MgO and ZnO, with 3 and 1 planes of cations in turn, stress-free", "wanted": "its permittivity, soft modes and gap, as a capacitor's dielectric", "series": ["a (001) superlattice of rock-salt MgO and another oxide, with 3 and 1 planes of cations in turn, stress-free: that oxide changes", "a (001) superlattice of rock-salt MgO and ZnO, stress-free: the number of planes of each changes", "a (hkl) superlattice of rock-salt MgO and ZnO, with 3 and 1 planes of cations in turn, stress-free: the layers' plane changes"], "method": "Plane-wave PAW DFT in VASP 6.6.1 (a patched build, r10), at 0 K and without spin, in a neutral periodic cell, Mg₆Zn₂O₈. It has a cutoff of 600 eV, mostly the GW potentials, a correction for Pulay stress, and 18 k-points, moved a quarter of a step off Γ. The learned potential PET-MAD searched for distortions from 34 shaken starts, and PBEsol relaxed its lowest minimum. Each functional relaxed the atoms and the lattice itself, and went on downhill wherever a vibration at Γ was unstable, alone or with a strain, whose stiffness was taken from the learned potential. So only distortions with this cell's period were tried. Force constants are by central differences: along all 45 directions in PBEsol, and along the soft and polar ones (6 in r²SCAN+rVV10 and 6 in the LDA) in the others, with PBEsol's between the rest. Optical permittivities and Born charges are by perturbation theory, which VASP doesn't have for meta-GGAs. So each permittivity that is labelled r²SCAN+rVV10 has that functional's structure and forces, but PBEsol's optical part and Born charges on that structure. For fields of 1 MV/cm, the atoms are relaxed at fixed strain under the field's forces on their zero-field Born charges, with the symmetry that the field leaves. Gaps are on a finer mesh through Γ. A hybrid's is for the r²SCAN+rVV10 structure, as PBEsol's gap there plus the hybrid's change from it on a coarse mesh. The dielectric-dependent hybrid is PBE0 with its share of exact exchange set to 1 over PBEsol's mean optical permittivity there. In r²SCAN+rVV10 the force on an atom of Zn has a numerical ripple as it crosses the real-space grid. That was measured by sliding the whole crystal rigidly, at one k-point, and taken off the force constants, though some of it remains in the structure and in the values in a field. ", "definitions": "Permittivities are relative and at fixed strain, for one domain with classical ions at 0 K, and have no part from moving walls, hopping defects or carriers. a, b and c are the conventional axes of the ideal rock-salt structure, as this cell deforms them. Where it shears them, values along a, b and c are along the three perpendicular directions that lie nearest to them. A mean is a third of the trace. A numerical range is for every force constant being 0.1 eV/Å² stiffer or softer, and a permittivity is given as over a value where a direction that carries a dipole is too flat to resolve. The permittivity between two fields is the change in electric displacement over the change in field, each applied to the relaxed cell. An axis's soft mode is the lowest transverse vibration that gives at least a tenth of the ions' permittivity along it, or else the one that gives most. Where several give about a tenth, a slight change in the forces can change which that is. A negative frequency is an imaginary one. A polar distortion is one that allows a polarisation which the ions on their ideal sites wouldn't, and may be only a dopant's off-centring. Shifts are from the nearest ideal sites, less the anions' mean shift. Their polarisation has no part from the electrons, and includes that of the atoms that move around a dopant or vacancy, which isn't ferroelectricity. Space groups hold within 0.012 Å, and coordinations are Hoppe's effective ones. A cell's framework is the bonds of the cations on Mg's sites, up to 1.3 times each one's mean length. The cell counts as its phase while it keeps most of the ideal framework's bonds, gains few others, and keeps roughly its shape, so it may be tilted, distorted, or rebuilt around a dopant.", "known_errors": ["Against measurements, where the first method is judged by marks that were set beforehand. In these checks alone, a cell with any polar distortion counts as having a 1/ε of 0, since none of the measured crystals is ferroelectric.", "1/ε of rock-salt oxides at room temperature, in r²SCAN+rVV10, PBEsol and the LDA: 4 values are off by a mean 20%, 32% and 29%, or with signs −18%, −32% and −27% (mark 20%). That passes.", "1/ε between undoped oxides or their axes, in r²SCAN+rVV10, PBEsol and the LDA: 20 changes are off by 23%, 24% and 26% of their mean size (mark 50%); the sign is right in 20, 20 and 20 of 20 (mark 80%). That passes. Scored again afterwards, with each polar cell's own permittivity: 20 changes are off by 24%, 26% and 26% of their mean size; the sign is right in 20, 19 and 20 of 20.", "The permittivity in a field has no check against measurements for such oxides.", "Undoped oxides' soft modes at room temperature, in r²SCAN+rVV10, PBEsol and the LDA: 11 values are off by a mean 17%, 27% and 15%, or with signs −14%, −27% and −9% (mark 15%). That misses.", "Undoped oxides' lattice constants at room temperature, in r²SCAN+rVV10, PBEsol and the LDA: 12 values are off by a mean 0.2%, 0.3% and 1.2%, or with signs −0.2%, −0.3% and −1.2% (mark 0.5%). That passes.", "Undoped oxides' optical permittivity, which for the first method is PBEsol's on its structure, in r²SCAN+rVV10, PBEsol and the LDA: 7 values are off by a mean 15%, 16% and 15%, or with signs 15%, 16% and 15% (mark 10%). That misses.", "Undoped oxides' gaps, mostly optical ones, in HSE06, the dielectric-dependent hybrid, r²SCAN+rVV10, PBEsol and the LDA: 18 values are off by a mean 8%, 6%, 29%, 42% and 40%, or with signs −2.6%, 3.0%, −29%, −42% and −40% (mark 10%); 11 changes are off by 38%, 20%, 38%, 48% and 43% of their mean size (mark 50%); the sign is right in 10, 11, 10, 9 and 10 of 11 (mark 80%). That passes.", "No superlattice has a check against measurements.", "Measured films of about Mg₁₃Be₃O₁₆ have a permittivity of 18 (Lee and others), nearly twice MgO's, which this method misses: r²SCAN+rVV10 gives about 9.6, against MgO's 9.5.", "A finer k-mesh moved a soft mode's force constant by up to 0.1 eV/Å² in rutile, anatase and SrTiO₃, which is about 3% of a permittivity of 100, and 30% of one of 1,000. Equivalent axes can differ by as much. Four cases were repeated whole on finer meshes, which moved their gaps by under 1%.", "In the first 63 repeats in Quantum ESPRESSO, with other potentials, PBEsol's 1/ε differed by a median 3%. Soft crystals differed more: KTaO₃'s permittivity was about 330 here and 2,500 there, and BaO's 109 and 75.", "The learned potential slightly favours polar forms. Of the first 135 cells that were searched again from another seed, two ended lower, by 1 and 4 meV per formula unit. "], "static_permittivity_normal_to_the_layers": {"r²SCAN+rVV10": 11.4, "PBEsol": 12.4, "LDA": 11.5}, "static_permittivity_along_a_b_c": {"r²SCAN+rVV10": [11.8, 11.8, 11.4], "PBEsol": [13.1, 13.1, 12.4], "LDA": [12.2, 12.2, 11.5]}, "mean_static_permittivity": {"r²SCAN+rVV10": 11.7, "PBEsol": 12.8, "LDA": 11.9}, "optical_permittivity_along_a_b_c": {"PBEsol on the r²SCAN+rVV10 structure": [3.68, 3.68, 3.58], "PBEsol": [3.7, 3.7, 3.6], "LDA": [3.61, 3.61, 3.51]}, "normal to the layers": {"static_permittivity's_numerical_range": {"r²SCAN+rVV10": [11.4, 11.5], "PBEsol": [12.3, 12.5], "LDA": [11.4, 11.6]}, "permittivity_between_fields_of_±1_MV_per_cm": {"r²SCAN+rVV10": 11.5, "PBEsol": 12.4, "LDA": 11.5}, "polarisation_gained_in_each_field_uC_per_cm2": {"r²SCAN+rVV10": [0.93, 0.93], "PBEsol": [1.01, 1.01], "LDA": [0.93, 0.93]}, "energy_stored_in_each_field_J_per_cm3": {"r²SCAN+rVV10": [0.47, 0.47], "PBEsol": [0.5, 0.5], "LDA": [0.46, 0.46]}}, "soft_mode_along_a_b_c_per_cm": {"r²SCAN+rVV10": [362, 362, 240], "PBEsol": [334, 334, 228], "LDA": [350, 350, 238]}, "its_share_of_the_ions'_permittivity": {"r²SCAN+rVV10": [0.71, 0.71, 0.2], "PBEsol": [0.62, 0.62, 0.22], "LDA": [0.6, 0.6, 0.21]}, "the_cell's_lowest_and_highest_optical_vibration_per_cm": {"PBEsol": [144, 600]}, "gap_eV": {"r²SCAN+rVV10": 3.39, "PBEsol": 2.57, "LDA": 2.83, "HSE06": 4.59, "dielectric-dependent hybrid": 5.59}, "dielectric-dependent_hybrid's_share_of_exact_exchange": 0.274, "space_group": {"r²SCAN+rVV10": "P4/mmm", "PBEsol": "P4/mmm", "LDA": "P4/mmm"}, "a_b_c_A": {"r²SCAN+rVV10": [4.208, 4.208, 4.205], "PBEsol": [4.228, 4.228, 4.222], "LDA": [4.179, 4.179, 4.173]}, "angles_deg": {"r²SCAN+rVV10": [90.0, 90.0, 90.0], "PBEsol": [90.0, 90.0, 90.0], "LDA": [90.0, 90.0, 90.0]}, "volume_per_formula_unit_A3": {"r²SCAN+rVV10": 18.62, "PBEsol": 18.87, "LDA": 18.22}, "mean_polar_shift_of_Mg_along_a_b_c_A": {"r²SCAN+rVV10": [0.0, 0.0, 0.0], "PBEsol": [0.0, 0.0, 0.0], "LDA": [0.0, 0.0, 0.0]}, "what_explains_them_in_r²SCAN+rVV10": {"by_element": {"Mg": {"mean_bond_A": 2.101, "shortest_bond_A": 2.079, "coordination": 6.0, "largest_shift_A": 0.0, "mean_PBEsol_born_charge_along_a_b_c_e": [1.97, 1.97, 2.06]}, "Zn": {"mean_bond_A": 2.111, "shortest_bond_A": 2.104, "coordination": 6.0, "largest_shift_A": 0.0, "mean_PBEsol_born_charge_along_a_b_c_e": [2.35, 2.35, 2.08]}, "O": {"largest_shift_A": 0.02, "mean_PBEsol_born_charge_along_a_b_c_e": [-2.07, -2.07, -2.06]}}, "framework's_bonds": {"ideal": 48, "lost": 0, "new": 0}, "valence_edge": {"over_the_mean_potential_at_the_oxygen_cores_eV": 122.46, "elements'_shares": {"O": 0.67, "Zn": 0.33}}, "conduction_edge": {"over_the_mean_potential_at_the_oxygen_cores_eV": 125.84, "elements'_shares": {"O": 0.43, "Zn": 0.43, "Mg": 0.14}}}, "changes": {"from": "rock-salt MgO, stress-free", "1000 over the mean static permittivity": {"r²SCAN+rVV10": -20.2, "PBEsol": -21.2, "LDA": -22.5, "methods_agree_on_the_sign": "yes"}, "the gap, in eV": {"r²SCAN+rVV10": -2.36, "PBEsol": -2.08, "LDA": -2.21, "HSE06": -2.07, "dielectric-dependent hybrid": -2.52, "methods_agree_on_the_sign": "yes"}}, "wholly_in_r²SCAN+rVV10": {"method": "The same structure and force constants, with r²SCAN+rVV10's own optical permittivity and Born charges, from finite fields on a k-mesh of their own. In tests in PBEsol, such meshes made the optical permittivity 2 to 3% too low.", "static_permittivity_along_a_b_c": [11.6, 11.6, 11.3], "optical_permittivity_along_a_b_c": [3.34, 3.34, 3.29]}, "r²SCAN+rVV10_structure": {"cell_A": [[4.208, 0.0, 0.0], [0.0, 4.208, 0.0], [0.0, 0.0, 8.41]], "fractional_positions": {"Mg": "0.0000 0.0000 0.9997; 0.0000 0.5000 0.2500; 0.5000 0.0000 0.2500; 0.5000 0.5000 0.9997; 0.0000 0.0000 0.5003; 0.5000 0.5000 0.5003", "Zn": "0.0000 0.5000 0.7500; 0.5000 0.0000 0.7500", "O": "0.5000 0.5000 0.2500; 0.5000 0.0000 0.0028; 0.0000 0.5000 0.0028; 0.0000 0.0000 0.2500; 0.5000 0.5000 0.7500; 0.5000 0.0000 0.4972; 0.0000 0.5000 0.4972; 0.0000 0.0000 0.7500"}}, "run_times": ["a search with the learned potential PET-MAD, 3 runs (8 to 16 atoms): 26 to 43 s each on 16 vCPUs (AMD EPYC, Intel Xeon).", "PBEsol relaxation in VASP, 6 runs (8 to 16 atoms): 9 to 47 s each on 16 vCPUs (AMD EPYC, Intel Xeon).", "PBEsol forces on displaced atoms in VASP, 2 runs (16 atoms): 86 to 336 s each on 16 vCPUs (AMD EPYC).", "r²SCAN+rVV10 relaxation in VASP, 3 runs (8 to 16 atoms): 81 to 780 s each on 16 vCPUs (AMD EPYC, Intel Xeon).", "PBEsol permittivity and Born charges by perturbation theory in VASP, 3 runs (16 atoms): 111 to 220 s each on 16 vCPUs (Intel Xeon).", "r²SCAN+rVV10 forces on displaced atoms in VASP, 2 runs (16 atoms): 383 to 467 s each on 16 vCPUs (AMD EPYC, Intel Xeon).", "r²SCAN+rVV10 forces on a crystal that slides across the grid in VASP (16 atoms): 155 s on 16 vCPUs (AMD EPYC).", "r²SCAN+rVV10 relaxation under constant forces in VASP (16 atoms): 307 s on 16 vCPUs (AMD EPYC).", "r²SCAN+rVV10 levels on a fine mesh in VASP (16 atoms): 307 s on 16 vCPUs (AMD EPYC).", "PBEsol relaxation under constant forces in VASP (16 atoms): 62 s on 16 vCPUs (AMD EPYC).", "PBEsol levels on a fine mesh in VASP, 4 runs (8 to 16 atoms): 38 to 159 s each on 16 vCPUs (AMD EPYC, Intel Xeon).", "LDA relaxation in VASP, 3 runs (8 to 16 atoms): 22 to 117 s each on 16 vCPUs (AMD EPYC, Intel Xeon).", "LDA forces on displaced atoms in VASP, 2 runs (16 atoms): 42 to 123 s each on 16 vCPUs (AMD EPYC, Intel Xeon).", "LDA permittivity and Born charges by perturbation theory in VASP (16 atoms): 109 s on 16 vCPUs (Intel Xeon).", "LDA relaxation under constant forces in VASP (16 atoms): 72 s on 16 vCPUs (AMD EPYC).", "LDA levels on a fine mesh in VASP (16 atoms): 130 s on 16 vCPUs (AMD EPYC).", "HSE06 single point in VASP, 3 runs (8 to 16 atoms): 93 to 264 s each on 32 vCPUs (AMD EPYC, Intel Xeon).", "dielectric-dependent hybrid single point in VASP (16 atoms): 262 s on 32 vCPUs (Intel Xeon).", "r²SCAN+rVV10 permittivity and Born charges in finite fields in VASP (16 atoms): 841 s on 32 vCPUs (Intel Xeon)."]}